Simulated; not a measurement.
{"formula": "TiGeO4", "space_group": "P2_1/c", "property": "point defect", "of": {"defect": "Al on Ti's site"}, "method": {"name": "r²SCAN supercell at one k-point, searched from several starting structures in PBEsol, relaxed in VASP, given its energies by single points in our DFT code, corrected for its size, and set against HSE06's band edges", "program": "VASP 6.6.1 for the supercells' structures, with our DFT code for their energies, our DFT code for the band edges and the permittivity, and pydefect 0.10.1 for the correction", "known_error": "Twenty-four acceptors' levels were 0.26 eV from measured ones on average, and mostly too deep, and localised holes were up to 0.8 eV too deep; formation energies were 0.5 eV off for Schottky and Frenkel pairs, nearly all in halides, and a like calculation of neutral oxygen vacancies was 0.8 eV off. All those tests but the oxygen vacancies' had VASP's energies for the supercells, and not our DFT code's. The cells weren't relaxed again in our DFT code, which would usually change the energies only slightly. A capture's relaxation and emission peak are more sensitive to that."}, "notes": ["Charges from +1 to −1 were calculated, in a supercell of 96 atoms whose images lie 10.7 Å apart. There, at one mean-value k-point, away from Γ, VASP relaxed nine defect structures with PBEsol, and then, with r²SCAN, the best at each charge that the defect held. A relaxation stops, often at its first step in the second functional, once it is predicted to gain under 4 meV more in the first or 8 meV in the second, and that gain is counted. One that runs out of steps may have up to 50 meV left. The size correction (after Kumagai and Oba) uses a static permittivity of 33 to 188 by axis.", "Only the nearest neighbours are listed, so longer bonds may be left out. In such a compound of Ti, HSE06's gap may be too wide as well as too narrow, and the levels' depths err with it. The edges' error also passes into the formation energies of charged states, and of those with a shallow or localised carrier.", "The remaining notes are on the crystal's structure and ground state.", "The gap in r²SCAN is typically 20 to 30% too narrow, by our tests."], "caution": "Some of these results are doubtful; see the notes after them.", "values": {"host_band_gap_eV": 3.22, "stable_charges": null, "transition_levels": [{"charges": "0/-1", "above_valence_band_eV": null, "below_conduction_band_eV": null}], "formation_energy_with_fermi_level_at_valence_band_top_eV": {"+1": null, "0": 1.37, "-1": 1.8}, "formation_energy_with_fermi_level_in_mid_gap_eV": 0.18, "growth_for_these_energies": {"favours_the_defect": "most", "chemical_potentials_from_elements_at_0_K_eV": {"Al": -6.67, "Ti": -7.78}, "in_equilibrium_with": ["the phases into which the crystal would decompose, in its place", "O₂ gas at 1000 K and 1 bar", "solid GeO₂ from the Materials Project", "solid TiO₂ from the Materials Project", "solid Al₂GeO₅ (structure by analogy)"]}, "unpaired_electrons": {"0": 1, "-1": 0}, "capture_of_a_carrier": {"charge_before": 0, "captures": "electron", "zero_phonon_line_eV": 2.8, "relaxation_energy_eV": 0.97, "mean_phonon_energy_meV": 63, "huang_rhys_factor": 15.2, "classical_barrier_to_nonradiative_capture_eV": 0.87, "emission_peak_if_radiative_eV": 1.83, "emission_width_at_300_K_eV": 0.64}}, "structure": {"cell": {"a": 5.373, "b": 4.492, "c": 5.347, "beta": 113.47}, "sites": [["Ti", "2a", 0, 0, 0], ["Ge", "2d", 0.5, 0, 0.5], ["O", "4e", 0.1603, 0.1864, 0.3554], ["O", "4e", 0.3534, 0.7023, 0.6571]], "relaxed_in": "r²SCAN", "starting_structure": "a calculated one from the Alexandria database"}, "ground_state": {"method": "r²SCAN", "program": "our DFT code", "energy_above_hull_meV_per_atom": 46, "magnetic_order": "none"}, "notes_on_the_results": {"notes": ["Aligned by the mean electrostatic potential, HSE06's valence-band top lies 0.76 eV below r²SCAN's, and its conduction-band bottom 0.53 eV above r²SCAN's, whose gap is 1.93 eV with the supercell's settings. Unless it is said below, a deep level stays put while those edges move, so its depth changes by that edge's shift.", "The formation energies and levels are from single points in our DFT code with r²SCAN, at the same k-point, on the structures that VASP relaxed: the perfect cell's and the defect's at charges of +1 and −1, and also as the trapped hole distorts it. The elements' energies are our DFT code's too, as the chemical potentials are. The structures, the spins, the orbitals that decide which states count and the relaxation that follows a capture are VASP's. So are r²SCAN's own gap and band edges above.", "At the level (0/−1) the hole is localised on a single O (one with 1 Al and 2 Ge neighbours). Its energy is taken from the orbital that it empties, in the distorted cell with that orbital filled, since r²SCAN would spread it out, and moves with the valence-band top from r²SCAN to HSE06. It isn't known whether the defect can turn positive, since no starting structure put a second hole into the first one's distortion.", "At a charge of −1, it has 6 O at 1.89 to 1.93 Å, where Ti had 6 O at 1.94 to 1.97 Å. At a charge of 0 the defect has the localised hole. 72% of its orbital is on one O. The O's 2 bonds to Ge, of 1.89 Å, lengthen by 0.11 Å, and its bond to Al, of 1.92 Å, lengthens by 0.09 Å.", "At a charge of +1 it or the atoms near it can rearrange, but the best such structure that was found didn't come out stable: it has 6 O at 1.78 to 1.94 Å, where Ti had 6 O at 1.94 to 1.97 Å, and one O atom has moved 0.7 Å off its site, and two O have formed a bond of 1.53 Å.", "These energies put the crystal 46 meV per atom above its competing phases of other formulas, so it is taken as level with them, which narrows the chemical potentials' range or fixes them.", "At a charge of 0 the defect can capture an electron from the conduction-band bottom, which frees 2.80 eV. The atoms then move, by 1.8 amu^½ Å in mass-weighted distance, and give 0.97 eV to phonons, so the emission peaks at 1.83 eV. Of that relaxation, 0.32 eV is the correction for the cell's size, mostly for the ions' polarisation beyond it. The motion and its forces are only those within the cell. By the forces that set off that motion, the phonons' mean energy is 63 meV, and so the Huang–Rhys factor is 15. That makes the band 0.58 eV wide at half its height in the cold, and 0.64 eV at 300 K. The two states' parabolas cross 0.87 eV up, which is the classical barrier to capture without light. Any error in HSE06's gap passes into these energies. Stiff modes rule the phonons' mean energy, so the Huang–Rhys factor is a lower bound. In our tests in GaN, this method's emission peaks were 0.15 to 0.9 eV too low.", "O₂ is taken as no richer than at 1000 K and 1 bar, and all else is at 0 K. With the Fermi level less than 1.43 eV below the conduction-band bottom its energy is below zero, so it would form until it had pushed the Fermi level back.", "With two or more holes, this defect may have a lower structure than the search found, since two O atoms can then bond, and not every pair was tried. So the values that this is likeliest to change aren't given, and the others are for the structures that were found."]}, "run_times": {"this_property": ["Our DFT code, r²SCAN single point (12 atoms, 72 k-points): 7 s on 4 vCPUs (Intel Xeon).", "Our DFT code, HSE06 single point with band energies (12 atoms, 90 k-points, bands at 1 k-point): 43 s on 16 vCPUs (Intel Xeon).", "Our DFT code, r²SCAN single point with band energies (12 atoms, 160 k-points, bands at 4 k-points): 13 s on 4 vCPUs (Intel Xeon).", "Our DFT code, r²SCAN DFPT Γ-point phonons, permittivity and Born charges with their ground state (12 atoms, 120 k-points, further k-points of its own for the field's response): 38 s on 16 vCPUs (AMD EPYC).", "Our DFT code, r²SCAN DFPT Γ-point phonons with their ground state (12 atoms, 480 k-points): 62 s on 16 vCPUs (AMD EPYC).", "pydefect, finite-size charge corrections, 16 runs: 2 to 4 s each on 4 vCPUs, summing to 37 s.", "Our DFT code, r²SCAN single point, 4 runs (96 atoms, 1 k-point): from 25 s to 91 s (both of those: charged cell) on 4 vCPUs (Intel Xeon), summing to 2.9 min.", "Our DFT code, r²SCAN single point with band energies (12 atoms, 160 k-points, bands at 18 k-points): 21 s on 4 vCPUs (Intel Xeon).", "Its runs, timed or not, include those on the perfect crystal, and any on an element, but not those behind its hull of competing phases."]}}